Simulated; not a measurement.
{"formula": "Rb3NaAg2As2", "space_group": "Pm", "property": "spin–orbit splittings at the band edges", "method": {"name": "r²SCAN with spin–orbit coupling", "program": "dft", "known_error": "In our tests on 11 semiconductors with no atom heavier than tellurium, r²SCAN's split-off energies were typically 5% under the measured ones (in Carrier and Wei, arXiv:cond-mat/0403409), while its gaps are usually too narrow, and its spin splittings have had only one test against measurement (Sakano et al., arXiv:1205.3005)."}, "notes": ["The bands, and so the gap, were made self-consistent with spin–orbit coupling, with no atom moved.", "Coordinates of k are in the reciprocal axes of the conventional cell.", "The remaining notes are on the crystal's structure and ground state.", "The gap in r²SCAN+rVV10 is typically 20 to 30% too narrow, by our tests."], "values": {"r²SCAN_gap_without_the_coupling_eV": 1.22, "r²SCAN_gap_with_the_coupling_eV": 1.21, "valence_top_at": "near k = (0.5, 0.02, −0.5)", "conduction_bottom_at": "Γ", "valence_spin_splitting_meV": 3, "valence_spin_splitting_coefficient_α_eV_Å": 0.07, "conduction_spin_splitting_meV": 0, "conduction_spin_splitting_coefficient_α_eV_Å": 0.19}, "structure": {"cell": {"a": 6.417, "b": 5.921, "c": 6.529, "beta": 102.29}, "sites": [["Rb", "1a", 0, 0, 0], ["Rb", "1a", 0.3534, 0, 0.6665], ["Rb", "1b", 0.0827, 0.5, 0.3735], ["Na", "1b", 0.6931, 0.5, 0.6735], ["Ag", "2c", 0.5525, 0.2476, 0.201], ["As", "1a", 0.799, 0, 0.4656], ["As", "1b", 0.3319, 0.5, 0.9261]], "relaxed_in": "r²SCAN+rVV10", "starting_structure": "a calculated one from the Open Quantum Materials Database"}, "ground_state": {"method": "r²SCAN+rVV10", "program": "dft", "energy_above_hull_meV_per_atom": 32, "magnetic_order": "none"}, "notes_on_the_results": {"notes": ["Without the coupling, neither edge is a threefold level that lies clear of the other bands, so no split-off energy is given.", "Spins at the valence edge: the band's two branches lie 3.1 meV apart. The edge lies 0.022 Å⁻¹ from the zone-boundary point k = (0.5, 0, −0.5), where time reversal makes them meet, and under 1 meV higher than the band there. Near that point they part by 2αk, with a linear coefficient α of 0.07 eV Å along [0 1 0] and next to nothing across it. The spins keep mostly to one axis, roughly along [2 0 3]. Their component along it makes up 99% of their squared length, with each direction of k weighted by its splitting squared. Rashba's pattern makes up 41% of the spins' squared length, with the same weights.", "Spins at the conduction edge: the band's two branches lie within 1 meV of each other. Near Γ they part by 2αk, with a linear coefficient α of 0.19 eV Å along [0 1 0] and next to nothing across it. The spins keep mostly to one axis, roughly along [3 0 −1]. Their component along it makes up 95% of their squared length, with each direction of k weighted by its splitting squared. Rashba's pattern makes up 66% of the spins' squared length, with the same weights."]}, "run_times": {"this_property": ["r²SCAN single point, 2 runs (8 atoms): 6 s (36 k-points) and 33 s (168 k-points) on 4 vCPUs.", "r²SCAN single point with band energies, 2 runs (8 atoms, 36 k-points): 8 s (bands at 21 k-points) and 16 s (bands at 96 k-points) on 4 vCPUs (AMD EPYC).", "r²SCAN+SOC single point with band energies (8 atoms, 36 k-points, with a search for the band edges over many further k-points): 47 s on 16 vCPUs (Intel Xeon).", "Together these used 17 vCPU-minutes."]}}